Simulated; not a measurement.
{"formula": "BaPd5As3", "space_group": "Cmcm", "property": "plasma frequency and Fermi velocity", "method": {"name": "r²SCAN", "program": "The DFT code and BoltzTraP2 26.3.1", "known_error": "In our tests on 28 metals, its plasma frequencies missed the measured ones by 13% in the median and were mostly too high, most of all in the magnets Fe and FeSn, at 1.7 and 2.6 times the measured."}, "notes": ["BoltzTraP2 interpolated the bands from 795 irreducible k-points. The sums over the Fermi surface are at 300 K, without spin–orbit coupling. The plasma frequency is Drude's, unscreened. All electrons are taken to have one mean free path λ, which isn't calculated. Correlations that make electrons heavier are left out."], "values": {"plasma_frequency_eV": 2.4, "rms_fermi_velocity_1e5_m_per_s": 3.41, "resistivity_times_mean_free_path_1e-16_ohm_m2": 31.8, "lowest_plasma_frequency_eV": 1.93, "highest_plasma_frequency_eV": 3.1, "resistivity_times_mean_free_path_along_best_axis_1e-16_ohm_m2": 21.0, "resistivity_times_mean_free_path_along_worst_axis_1e-16_ohm_m2": 45.0}, "structure": {"cell": {"a": 4.001, "b": 13.169, "c": 12.966}, "sites": [["Ba", "4c", 0, 0.1542, 0.25], ["Pd", "4a", 0, 0, 0], ["Pd", "8f", 0, 0.2016, 0.5675], ["Pd", "8f", 0, 0.4412, 0.1453], ["As", "4c", 0, 0.8766, 0.25], ["As", "8f", 0, 0.3835, 0.5399]], "relaxed_in": "r²SCAN", "starting_structure": "a calculated one from the Alexandria database"}, "ground_state": {"method": "r²SCAN", "program": "dft", "energy_above_hull_meV_per_atom": 0, "magnetic_order": "none"}, "notes_on_the_results": {"notes": ["The plasma frequency is 3.10 eV along a, 2.00 along c and 1.93 along b, with a root mean square of 2.40. On their own k-mesh, these sums have 0.36 states per eV and atom at the Fermi level.", "The resistivity times λ is 21.0 × 10⁻¹⁶ Ω m² along a, 40.8 along c and 45.0 along b, with a harmonic mean of 31.8."]}, "run_times": {"this_property": ["r²SCAN single point with band energies, 8 runs (18 atoms, 180 k-points): from 50 s (bands at 54 k-points) to 2.8 min (bands at 339 k-points) on 16 vCPUs (Intel Xeon), summing to 13 min.", "BoltzTraP2, band interpolation and Boltzmann transport, 4 runs (18 atoms, 8 bands): from 4 s (54 irreducible k-points) to 6 s (795 irreducible k-points) on 4 vCPUs (AMD EPYC), summing to 19 s.", "Together these used 3.4 vCPU-hours."]}}